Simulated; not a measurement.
{"formula": "DyPdSn", "space_group": "Pnma", "property": "Mössbauer parameters", "of": {"nucleus": "119Sn"}, "method": {"name": "r²SCAN", "program": "our DFT code", "known_error": "In our tests its isomer shifts missed 27 measured ones by 0.12 mm/s on average, and its splittings were typically a quarter off, and too large for tin(II)."}, "notes": ["The parameters are for atoms at rest. Velocities are for the γ ray of 23.87 keV. The splitting has the sign of eQVzz, for the excited level's tabulated quadrupole moment Q of −132 mb (Stone, IAEA, INDC(NDS)-0833, 2021).", "The isomer shift is against CaSnO₃ or SnO₂, from the density at the nucleus by a straight line that is fitted to the measured shifts of 27 sites. How well it ranks similar crystals hasn't been tested. Any hyperfine field from the 4f moments of Dy is left out.", "Spin–orbit coupling is left out, which can move the gradients at and beside Sn. In our tests it moved some heavy elements' by next to nothing, and Bi's in Bi₂Se₃ by over half.", "The remaining notes are on the crystal's structure and ground state.", "A real form can lie above another if it is made at high pressure or temperature. DFT can also misrank two forms, as r²SCAN puts rutile above anatase, and hcp Co above bcc.", "Dy is calculated as trivalent, with its 4f electrons held in the core, so their moment and levels are left out. Its PAW file is pslibrary's, regenerated with an added f projector that was set by agreement with VASP.", "The ground state's values with spin–orbit coupling are our DFT code's without it, plus the changes that VASP finds in r²SCAN, since our DFT code can't add it with our PAW files that hold 4f electrons in the core."], "values": {"sites": {"Sn": {"isomer_shift_mm_per_s": 1.66, "quadrupole_splitting_mm_per_s": -0.97, "Vzz_1e21_V_per_m2": 11.7, "asymmetry": 0.0, "Vzz_axis": "at 84° to its shortest bond (to Pd)"}}}, "structure": {"cell": {"a": 7.194, "b": 4.615, "c": 7.912}, "sites": [["Dy", "4c", -0.0095, 0.25, 0.2073], ["Pd", "4c", 0.203, 0.25, 0.5832], ["Sn", "4c", 0.3041, 0.25, 0.9118]], "relaxed_in": "r²SCAN", "starting_structure": "a measured one from the Crystallography Open Database"}, "ground_state": {"method": "r²SCAN", "program": "our DFT code", "energy_above_hull_meV_per_atom": 8, "magnetic_order_without_4f_moments": "none"}, "notes_on_the_results": {"notes": ["By Löwdin's projections, Sn's valence shell holds 1.33 s and 3.14 p electrons, of which the p orbital along the axis of Vzz holds 0.99 electrons, and the two across it 1.08 each on average. These counts move charge from anions to cations, so they compare only between sites with like neighbours, and to about 0.03 electron. In our tests an imbalance of under 0.2 electron followed the gradient poorly. In a few test crystals an s electron was worth about +3.6 mm/s of shift, and a p electron −0.4.", "The remaining notes are on the crystal's structure and ground state.", "The crystal lies 8 meV per atom above another structure of this formula, one built by analogy with a form of DyPtSn, in space group P-62m."]}, "run_times": {"this_property": ["Our DFT code, r²SCAN single point with electric field gradients, 2 runs (12 atoms): 11 s (350 k-points) and 24 s (672 k-points) on 16 vCPUs (AMD EPYC).", "Our DFT code, r²SCAN single point (12 atoms, 350 k-points): 24 s on 16 vCPUs (AMD EPYC).", "Together these used 16 vCPU-minutes."]}}